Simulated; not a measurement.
{"formula": "NiCuZn2", "space_group": "Pmmn", "property": "Bader charges", "method": {"name": "r²SCAN, with Bader's analysis of the density", "program": "our DFT code", "known_error": "In our tests on over 100 crystals, our DFT code's and VASP's mean charges of an element differed by 0.01 e in the median, and by about 0.3 e at most, in perchlorates, where our DFT code's match a calculation with all the electrons."}, "notes": ["A Bader charge is not an oxidation state: in a salt it's usually smaller, and in an alloy it also counts how the atoms share the space.", "Our own script averages the atoms' charges, and gives any maximum of the density on a bond between two like atoms of a non-metal or metalloid to those atoms.", "Electrons between the atoms, as in an electride, count as an atom's unless the density has a maximum there."], "values": {"mean_charges_e": {"Ni": -0.27, "Cu": -0.12, "Zn": 0.19}, "mean_basin_volumes_Å3": {"Ni": 12.5, "Cu": 12.0, "Zn": 11.7}}, "structure": {"origin_choice": 2, "cell": {"a": 4.185, "b": 5.294, "c": 4.329}, "sites": [["Ni", "2a", 0.25, 0.25, 0.1905], ["Cu", "2b", 0.25, 0.75, 0.1838], ["Zn", "4e", 0.25, 0.4997, 0.6935]], "relaxed_in": "r²SCAN", "starting_structure": "a calculated one from the Alexandria database"}, "ground_state": {"method": "r²SCAN", "program": "our DFT code", "energy_above_hull_meV_per_atom": 13, "magnetic_order": "none"}, "run_times": {"this_property": ["Our DFT code, r²SCAN single point with Bader charges (8 atoms, 896 k-points): 37 s on 4 vCPUs (Intel Xeon)."]}}